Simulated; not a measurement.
{"formula": "KMn(HSO4)(SO4)·2H2O", "space_group": "P1", "property": "magnetic ordering temperature, exchange couplings and magnons", "method": {"name": "r²SCAN+U (U = 1.7 eV on Mn) fit to collinear orders' energies, with a classical Monte Carlo", "program": "The DFT code and UppASD 6.0.2", "known_error": "On oxides and fluorides with a U it was mostly too low, and came within a quarter of the measured ordering temperature for 7 of 9 in our first test but only 1 of 11 in a second, where it gave 0.1 to 2 times the measured one, and it was far too high for a ferromagnetic iodide."}, "notes": ["These values belong to the calculated collinear order, which may well not be the real one, and another order would have others.", "The couplings are from the energies of collinear orders, with the relaxed crystal held. 14 runs were made, in cells of up to 38 atoms. The k-meshes have 24 to 30 points.", "The model leaves out anisotropy, which can hold a collinear order against a small gain.", "The Curie–Weiss temperature is much rougher than an ordering temperature, and can have the wrong sign where couplings compete.", "A coupling's neighbours are the number of such pairs that an atom of its first site has, on average.", "With the same couplings, quantum spins S would have mean-field and Curie–Weiss temperatures (S + 1)/S times as large as these classical ones.", "With a U the couplings and magnons may still be too strong. Classical spins order too low, which can hide that in the temperature.", "The remaining notes are on the crystal's structure and ground state.", "In our tests on oxides of divalent Mn or Ni, the gap in r²SCAN with a U was mostly too narrow, by up to 1.8 eV.", "r²SCAN+U can choose the wrong magnetic order, or give one to a crystal that really has none."], "caution": "Some of these results are doubtful; see the notes after them.", "values": {"curie_temperature_K": null, "mean_field_temperature_K": null, "curie_weiss_temperature_K": -0.68, "model_keeps_the_order": false, "magnon_bandwidth_meV": null, "mean_spins_with_what_they_induce_μB": {"Mn": 5.0}, "chief_couplings": [{"pair": "Mn–Mn", "distance_Å": 4.68, "neighbours": 2, "J_meV": -0.06}, {"pair": "Mn–Mn", "distance_Å": 5.86, "neighbours": 2, "J_meV": -0.01}, {"pair": "Mn–Mn", "distance_Å": 7.04, "neighbours": 2, "J_meV": -0.01}, {"pair": "Mn–Mn", "distance_Å": 8.26, "neighbours": 2, "J_meV": 0.0}, {"pair": "Mn–Mn", "distance_Å": 8.84, "neighbours": 2, "J_meV": 0.0}, {"pair": "Mn–Mn", "distance_Å": 8.97, "neighbours": 2, "J_meV": 0.0}, {"pair": "Mn–Mn", "distance_Å": 9.15, "neighbours": 2, "J_meV": 0.0}]}, "structure": {"cell": {"a": 4.677, "b": 5.859, "c": 8.265, "alpha": 103.19, "beta": 98.89, "gamma": 96.99}, "sites": [["K", "1a", 0.0295, 0.0015, -0.0044], ["Mn", "1a", 0.999, 0.0025, 0.508], ["H", "1a", 0.0525, 0.6509, 0.6802], ["H", "1a", 0.3633, 0.7015, 0.6342], ["H", "1a", 0.4886, 0.5287, 0.0168], ["H", "1a", 0.6192, 0.2829, 0.3918], ["H", "1a", 0.912, 0.3404, 0.3285], ["S", "1a", 0.3725, 0.6756, 0.2589], ["S", "1a", 0.6113, 0.3175, 0.7524], ["O", "1a", 0.1894, 0.7702, 0.6519], ["O", "1a", 0.2021, 0.8701, 0.2913], ["O", "1a", 0.1984, 0.4409, 0.2259], ["O", "1a", 0.3696, 0.2837, 0.6049], ["O", "1a", 0.4825, 0.6966, 0.0942], ["O", "1a", 0.492, 0.2989, 0.9067], ["O", "1a", 0.6277, 0.7089, 0.3949], ["O", "1a", 0.7868, 0.554, 0.7822], ["O", "1a", 0.7906, 0.1262, 0.7167], ["O", "1a", 0.7848, 0.2155, 0.3558]], "relaxed_in": "r²SCAN+U (U = 1.7 eV on Mn)", "starting_structure": "a calculated one from the Materials Project"}, "ground_state": {"method": "r²SCAN+U", "program": "dft", "energy_above_hull_meV_per_atom": 3, "magnetic_order": "ferromagnetic", "kind_of_order_is_decided_in_this_method": false}, "notes_on_the_results": {"notes": ["They are fitted to E = −Σ J e·e over pairs of unit vectors, so a positive J favours parallel spins. There are 7 couplings, out to 9.2 Å, which take in those of longer bonds. The fit has no separate term for one bond within that reach, at 7.93 Å, so its coupling is either missing or taken in by others. They have as many terms as there are energies, so nothing tests the fit. One of the orders lies 0.15 meV per spin below the calculated order.", "All of one atom's couplings add up to: Mn −0.18 meV.", "Cooled in UppASD, the model ends in another collinear order, 0.15 meV per spin below this order. In that state the Mn–Mn pairs at 4.68 Å that are parallel in this order have a mean cosine of −1.00, and the Mn–Mn pairs at 7.04 Å that are parallel in this order have a mean cosine of −1.00.", "In a classical Monte Carlo (UppASD) the cooled state orders at 0.17 K, against 0.51 K in mean field. Since that state isn't the collinear order that was calculated, neither of its temperatures is given as a value. In one direction the order has next to no stiffness, so the Monte Carlo's figure depends much on the shape of the sample that was simulated, and isn't given as a value.", "The remaining notes are on the crystal's structure and ground state.", "The magnetic order is undecided, since the lowest states are too close to rank with confidence.", "The gap depends on the order: in r²SCAN+U and on the same k-points, another state, with opposed spins and no net moment, has a gap that is 0.16 eV wider."]}, "run_times": {"this_property": ["r²SCAN+U single point, 14 runs (38 atoms, spin-polarised): from 8 s to 36 s (both of those: 24 k-points) on 16 vCPUs, summing to 5.5 min.", "UppASD, classical Heisenberg Monte Carlo temperature scan with the model's ground state (1 spin and 7 couplings per cell, supercells of some thousands of spins): 35 s on 16 vCPUs (AMD EPYC).", "Together these used 97 vCPU-minutes."]}}